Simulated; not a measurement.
{"formula": "C4H9N7", "space_group": "P2_1/m", "property": "relaxed structure and formation energy", "method": {"name": "r²SCAN+rVV10", "program": "dft", "known_error": "On molecular and organic crystals with hydrogen in our tests, none with a Hubbard U, it put 14 formation energies 0.1 eV per atom below their measured enthalpies, and made volumes 5% too small, on average. Its competing phases and elements may have used any of our builds. Put on one zero, their energies agreed within 0.13 meV per atom in nine of ten, but about one magnetic run in fifty ended in another state."}, "notes": ["The hull is built from a list of measured and predicted phases of these elements, in the same method. Most of those were relaxed by a learned potential and then loosely by DFT, which in a few left the potential's cell as it was.", "The formation energy leaves out zero-point energy, which matters with so much hydrogen, and in our tests those of compounds rich in N–H bonds lay 0.06 to 0.19 eV per atom below their measured enthalpies.", "The cohesive energy is relative to free atoms, and not to free molecules.", "An organic compound can lie far above the hull and still keep, since its bonds change only over high barriers.", "The groups are judged by their atoms' distances, and leave out bonds to metals.", "A label such as C1 counts that element's sites, in the structure's order.", "The formation energy is relative to graphite, H₂ molecules and N₂ molecules.", "Our list of phases has no other structure of this formula, so none was compared.", "In a crystal of molecules, the gap in r²SCAN+rVV10 was typically 35 to 45% narrower than by G₀W₀ in our tests."], "values": {"formation_energy_eV_per_atom": -0.009, "energy_above_hull_meV_per_atom": 237, "cohesive_energy_eV_per_atom": 4.28, "band_gap_eV": 5.36, "gap_is_direct": false, "least_direct_gap_eV": 5.42, "density_g_per_cm3": 1.48, "volume_Å3_per_atom": 8.68, "magnetic_order": "none", "covalent_groups_of_non_metals_per_formula_unit": {"C4H9N2": 1, "N5": 1}, "dimensions_of_bonding": 0, "is_polar": false, "nearest_neighbours_Å": {"H–N": 1.02, "C–H": 1.08, "C–N": 1.32, "N–N": 1.32}, "neighbours": {"C1": "1 H at 1.08 Å and 3 C (1 at 1.46 and 2 at 1.52 Å)", "C2": "2 N at 1.32 Å (121° apart) and 1 C at 1.46 Å", "C3": "2 H at 1.08 Å (116° apart) and 2 C at 1.48 and 1.52 Å (C–C–C 61°)", "H1, H3 and H4": "1 N at 1.02 Å, facing 1 N at 1.89 to 1.97 Å (N–H···N 167 to 180°)", "H2, H6 and H7": "1 C at 1.08 Å", "H5": "1 N at 1.02 Å, facing 1 N at 2.03 Å (N–H···N 157°)", "N1 and N2": "2 H at 1.02 Å (117 to 121° apart) and 1 C at 1.32 Å", "N3, N4, N5, N6 and N7": "2 N at 1.32 Å (108° apart)"}, "lowest_mixture_of_other_formulas": [{"formula": "C3H6N6", "space_group": "P2_1/c", "share_of_atoms": 0.75, "formation_energy_eV_per_atom": -0.23}, {"formula": "NH3", "space_group": "P2_13", "share_of_atoms": 0.2, "formation_energy_eV_per_atom": -0.365, "structure_is_from": "the Materials Project"}, {"formula": "C", "share_of_atoms": 0.05}], "energy_above_that_mixture_meV_per_atom": 237}, "measured": ["Measured at 273 K: a = 7.004 Å, b = 7.017 Å, c = 7.719 Å and β = 96.94° (Wang et al., CrystEngComm, 2024; COD 7248937). The relaxed volume is 7.8% smaller. In the measured cell, the relaxed fractional coordinates put every atom but H within 0.09 Å of its measured place, and every H within 0.24 Å. A measured place of H is often rough, above all where it was found with X-rays, which hardly see H and put it too near the atom that it is bonded to.", "Measured: volume 9.42 Å³/atom (273 K, diffraction)."], "structure": {"cell": {"a": 6.924, "b": 6.603, "c": 7.637, "beta": 96.13}, "sites": [["C", "2e", 0.0812, 0.25, 0.3316], ["C", "2e", 0.2179, 0.25, 0.198], ["C", "4f", 0.1098, 0.6376, 0.7041], ["H", "2e", 0.0095, 0.25, -0.0159], ["H", "2e", 0.1497, 0.25, 0.4658], ["H", "2e", 0.2492, 0.25, 0.9354], ["H", "2e", 0.4533, 0.25, 0.3816], ["H", "2e", 0.5022, 0.25, 0.1583], ["H", "4f", 0.1358, 0.56, 0.8291], ["H", "4f", 0.1598, 0.5618, 0.592], ["N", "2e", 0.1544, 0.25, 0.0287], ["N", "2e", 0.4056, 0.25, 0.2502], ["N", "2e", 0.4565, 0.25, 0.7772], ["N", "2e", 0.5453, 0.25, 0.6329], ["N", "2e", 0.5903, 0.25, 0.9131], ["N", "2e", 0.7343, 0.25, 0.6796], ["N", "2e", 0.7614, 0.25, 0.8526]], "relaxed_in": "r²SCAN+rVV10", "before_relaxation": {"source": "a measured one from the Crystallography Open Database", "space_group": "P2_1/m", "cell": {"a": 7.004, "b": 7.017, "c": 7.719, "beta": 96.94}, "sites": [["C", "2e", 0.0808, 0.25, 0.3279], ["C", "2e", 0.2124, 0.25, 0.1959], ["C", "4f", 0.1081, 0.6455, 0.7034], ["H", "2e", 0.03, 0.25, 0.006], ["H", "2e", 0.139, 0.25, 0.435], ["H", "2e", 0.234, 0.25, 0.938], ["H", "2e", 0.438, 0.25, 0.3584], ["H", "2e", 0.481, 0.25, 0.164], ["H", "4f", 0.125, 0.575, 0.811], ["H", "4f", 0.155, 0.583, 0.601], ["N", "2e", 0.1486, 0.25, 0.0282], ["N", "2e", 0.3977, 0.25, 0.2465], ["N", "2e", 0.4481, 0.25, 0.7729], ["N", "2e", 0.5366, 0.25, 0.6323], ["N", "2e", 0.5808, 0.25, 0.9079], ["N", "2e", 0.7229, 0.25, 0.6811], ["N", "2e", 0.7484, 0.25, 0.8511]]}}, "notes_on_the_results": {"notes": ["DFT reaches this structure both by itself and after a learned potential has taken the relaxation's first steps. No distortion of lower symmetry was looked for, except any that an order of spins or orbitals brings, so the crystal may be unstable against one.", "Its volume ends 8% smaller than in the measured structure from which it began. The calculation leaves out thermal and zero-point expansion.", "The strongest bonds, judged by their lengths, form separate C₄H₉N₂ and N₅ groups, and the shortest contact between those is H–N at 1.89 Å. Between atoms other than H it is N–N at 2.90 Å.", "The relaxed crystal is itself among the listed phases, and the Materials Project or the COD lists a sample in its space group.", "No moments survive from a start with parallel spins.", "The band gap is indirect, from the zone-boundary point k = (0, 0, 0.5) to the zone-boundary point k = (0.5, 0.5, 0). The least direct gap lies at the zone-boundary point k = (0, 0, 0.5). Here k is in the reciprocal axes of the conventional cell."]}, "run_times": {"relaxation_and_ground_state": ["The learned potential PET-MAD, first guess at the structure, which DFT may not use (40 atoms): 26 s on 4 vCPUs (AMD EPYC).", "r²SCAN+rVV10 single point, 2 runs (40 atoms, 30 k-points, spin-polarised): 7 to 9 s each on 16 vCPUs (AMD EPYC).", "r²SCAN+rVV10 relaxation, 4 runs (40 atoms): from 8 s (36 k-points, 2 steps) to 22 s (30 k-points, 13 steps) on 16 vCPUs (AMD EPYC), summing to 54 s.", "r²SCAN+rVV10 single point with band energies, 2 runs (40 atoms, 36 k-points): 10 s (bands at 35 k-points) and 11 s (bands at 75 k-points) on 16 vCPUs (AMD EPYC).", "Together these used 26 vCPU-minutes."]}}